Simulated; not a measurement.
{"formula": "Ba2Cu3O4Cl2", "space_group": "I4/mmm", "property": "relaxed structure and ground state", "method": {"name": "vdW-DF-cx", "program": "VASP 6.6.1", "in_general": "The crystal is relaxed with density functional theory in VASP, a plane-wave PAW code, using vdW-DF-cx, a nonlocal van der Waals functional, with spin. DFT starts from a learned potential's guess (PET-MAD or PET-OMat) where that lies near the starting structure, and from the starting structure too where the guess goes far. A few collinear magnetic orders are tried wherever a moment survives, and the relaxation keeps the starting symmetry unless such an order lowers it. All this is at 0 K, for perfectly ordered crystals, without zero-point energy, spin–orbit coupling or a Hubbard U. VASP gives the energies, forces and stresses, and our own optimiser moves the atoms and the cell, with the stress corrected for the finite cutoff.", "caveats": ["The ground state's runs didn't search the filling of the open d or f shell, so a state of lower energy, perhaps with a gap, may have been missed."]}, "structure": {"cell": {"a": 5.51, "c": 13.713}, "sites": [["Ba", "4e", 0, 0, 0.36], ["Cu", "2a", 0, 0, 0], ["Cu", "4c", 0, 0.5, 0], ["O", "8h", 0.2449, 0.2449, 0], ["Cl", "4d", 0, 0.5, 0.25]], "relaxed_in": "vdW-DF-cx", "starting_structure": "a measured one from the Crystallography Open Database", "before_relaxation": {"space_group": "I4/mmm", "cell": {"a": 5.517, "c": 13.808}, "sites": [["Ba", "4e", 0, 0, 0.36], ["Cu", "2a", 0, 0, 0], ["Cu", "4c", 0, 0.5, 0], ["O", "8h", 0.25, 0.25, 0], ["Cl", "4d", 0, 0.5, 0.25]]}}, "values": {"volume_Å3_per_atom": 18.92, "density_g_per_cm3": 4.79, "formation_energy_eV_per_atom": -1.633, "band_gap_eV": 0.0, "magnetic_order": "ferromagnetic", "net_spin_moment_μB_per_formula_unit": 0.8, "largest_atomic_spin_moment_μB": 0.42}, "measured": ["Measured at an unlisted temperature: a = 5.517 Å and c = 13.808 Å (Kipka and Müller-Buschbaum, Zeitschrift für anorganische und allgemeine Chemie, 1976; COD 2002172). The relaxed volume is 0.9% smaller. In the measured cell, the relaxed fractional coordinates put every atom within 0.04 Å of its measured place."], "notes_on_the_results": {"notes": ["Relaxed Ba₂Cu₃O₄Cl₂: space group I4/mmm, 11 atoms in the primitive cell, 18.92 Å³ per atom, 4.79 g/cm³", "Neighbours: Ba has 4 O at 2.76 Å and 4 Cl at 3.14 Å. Cu1 has 4 O at 1.91 Å [CuO₄ square]. Cu2 has 4 O at 1.95 Å [CuO₄ square]. O has 3 Cu (1 at 1.91 and 2 at 1.95 Å) and 2 Ba at 2.76 Å. Cl has 4 Ba at 3.14 Å. The shortest Cu–Cu distance is 2.75 Å, Ba–Cu 3.36 Å and Ba–Ba 3.84 Å.", "Formation energy: −1.633 eV per atom, from bcc Ba (space group Im-3m), fcc Cu (space group Fm-3m), O₂ molecules and Cl₂ molecules.", "Magnetism: undecided, since the lowest states are too close to rank with confidence. One has opposed spins and no net moment, and the results here are for another, which is ferromagnetic, with a net moment of 0.80 μB per formula unit (μ₀M = 0.045 T). The moments within atomic spheres, whose radii are about 0.4 of each atom's shortest bond and so grow with it, are Cu1 0.42, O 0.07 μB.", "No state is clearly lower than this one, of those found from 12 collinear starts. On the structure relaxed from parallel spins, rougher runs with fewer k-points give the states these energies in meV per magnetic atom, by the share of Cu1–Cu1 pairs that are opposed: none at 5.51 Å and all at 7.89 Å, −1.5; parallel, 0; half at 5.51 Å and 1/4 at 7.89 Å, +5.6; all at 5.51 Å and half at 7.89 Å (0.3 μB on Cu), +16.0. With the full k-points, and relaxed only where that promised a gain, the best other state lies 0.6 meV per magnetic atom lower. That is within these runs' error, and here parallel spins are shown. The list leaves out the state without moments, which lies at +39. The atoms that count as magnetic here are 1/3 of the Cu.", "Band gap (vdW-DF-cx): none, so it is a metal. Its electrons could fill whole bands, but these overlap the next by at least 0.93 eV. The density of states at the Fermi level, averaged over about 0.1 eV, is 0.24 per eV per atom. Its spin polarisation is 47%, in favour of the majority spin."]}, "run_times": {"this_calculation": ["VASP, vdW-DF-cx single point, 11 runs (11 atoms): from 51 s (75 k-points, light settings) to 2.9 min (200 k-points, spin-polarised) on 16 vCPUs, summing to 18 min.", "VASP, vdW-DF-cx single point, 5 runs (spin-polarised): from 1.8 min (22 atoms, 32 k-points, light settings) to 13 min (44 atoms, 16 k-points, light settings) on 32 vCPUs, summing to 30 min.", "The learned potential PET-OMat, finite-difference Hessian to precondition DFT's relaxation (11 atoms): 11 s on 4 vCPUs (Intel Xeon).", "VASP, vdW-DF-cx relaxation (11 atoms, 147 k-points, spin-polarised, 4 steps): 8.3 min on 16 vCPUs (Intel Xeon).", "VASP, vdW-DF-cx single point with band energies (11 atoms, 200 k-points, bands at 60 k-points, spin-polarised): 4.2 min on 16 vCPUs (AMD EPYC).", "Together these used 24 vCPU-hours."]}}